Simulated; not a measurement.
{"formula": "BaCuV2O7", "space_group": "Pnma", "property": "surface energy and band edges", "of": {"face": "(1 0 0)", "termination": "O, with O at 0.31 Å and V at 1.62 Å beneath it as cut"}, "method": {"name": "r²SCAN on a slab, with HSE06 for the band edges that are marked so", "program": "dft", "known_error": "Magnets with a gap are untested, and on ten faces of other crystals ionisation energies were on average 0.8 eV too low in r²SCAN and 0.4 eV off in HSE06, and up to 1.7 and 1.1 too low."}, "notes": ["The slab was started in the crystal's magnetic order, and no other was tried at the face.", "The band edges are the crystal's own, and leave out the face's states in the gap.", "The moments are sizes, for each element's outermost atoms, however deep those lie. Each is within a sphere whose radius is about 0.4 of its atom's shortest bond, so a change in that bond at the face changes the value by that alone.", "The cut isn't flat, but goes round some atoms.", "The cut breaks 4.9 Ba–O (2.77 Å) and 4.9 Cu–O (2.07 Å) bonds per nm², for the two new faces together.", "The slab's atoms weren't shaken in DFT, so any distortion that orders the orbitals at the face may have been missed. In our tests with a U on six faces whose ions have a choice of orbitals, shaking lowered two surface energies, by 12 and 23%.", "The slab is bare and stoichiometric. A learned potential (PET-OMat) chose its cut and starting positions, from which r²SCAN relaxed it, with its middle held. A reconstruction may have been missed.", "The remaining notes are on the crystal's structure and ground state.", "r²SCAN can choose the wrong magnetic order, or give one to a crystal that really has none."], "caution": "The crystal's structure or ground state is in some doubt; see the notes after the results.", "values": {"surface_energy_J_per_m2": 0.48, "ionisation_energy_eV": 8.31, "electron_affinity_eV": 6.91, "ionisation_energy_hse06_eV": 9.5, "electron_affinity_hse06_eV": 5.83, "gap_at_face_eV": 1.03, "filled_surface_states_above_valence_top_eV": 0.36, "tensile_surface_stress_averaged_over_directions_N_per_m": 0.1, "outer_atoms_move_out_from_slab_middle_A": {"O": -0.14}, "moment_within_spheres_of_topmost_atoms_μB": {"Cu": 0.65}, "their_moment_within_spheres_in_the_crystal_μB": {"Cu": 0.68}}, "structure": {"cell": {"a": 15.068, "b": 5.494, "c": 7.483}, "sites": [["Ba", "4c", 0.2009, 0.25, 0.1171], ["Cu", "4c", 0.1328, 0.25, 0.6143], ["V", "4c", 0.3941, 0.25, 0.8568], ["V", "4c", 0.4097, 0.25, 0.3862], ["O", "4c", 0.0174, 0.25, 0.1396], ["O", "4c", 0.374, 0.25, 0.6185], ["O", "4c", 0.4965, 0.25, 0.9192], ["O", "8d", 0.142, 0.4995, 0.7976], ["O", "8d", 0.1622, 0.4996, 0.4372]], "relaxed_in": "r²SCAN", "starting_structure": "a measured one from the Crystallography Open Database", "slab": {"atoms": 88, "thickness_A": 30.1, "surface_cell": {"a": 5.49, "b": 7.48, "gamma": 90.0}}}, "ground_state": {"method": "r²SCAN", "program": "dft", "energy_above_hull_meV_per_atom": 0, "magnetic_order": "ferromagnetic", "kind_of_order_is_decided_in_this_method": false}, "notes_on_the_results": {"notes": ["Another cut of this face gives 0.48 J/m².", "The remaining notes are on the crystal's structure and ground state.", "The magnetic order is undecided, since the lowest states are too close to rank with confidence.", "Without a U, the gap in r²SCAN of a compound with moments on an open d shell can be several times too narrow."]}, "run_times": {"this_property": ["The learned potential PET-OMat, first guess at the structure, which DFT may not use (44 atoms): 15 s on 4 vCPUs (AMD EPYC).", "The learned potential PET-OMat, screening and relaxations of candidate slabs, 4 runs: from 5.9 min (at most 96 atoms, 1 face) to 40 min (at most 200 atoms, 10 faces) on 16 vCPUs (AMD EPYC), summing to 60 min.", "r²SCAN relaxation in a fixed cell, 7 runs (spin-polarised, cell with vacuum): from 27 s (44 atoms, 9 k-points, 5 steps) to 5.8 min (132 atoms, 10 k-points, 7 steps) on 16 vCPUs (AMD EPYC), summing to 14 min.", "r²SCAN single point, 13 runs (spin-polarised): from 17 s (44 atoms, 6 k-points, cell with vacuum) to 8.2 min (132 atoms, 12 k-points, cell with vacuum) on 16 vCPUs, summing to 20 min.", "r²SCAN single point with band energies, 4 runs (spin-polarised): from 16 s (44 atoms, 18 k-points, bands at 1 k-point) to 7.2 min (132 atoms, 12 k-points, bands at 18 k-points, cell with vacuum) on 16 vCPUs (AMD EPYC), summing to 14 min.", "HSE06 single point with band energies (44 atoms, 18 k-points, bands at 3 k-points, spin-polarised): 1.9 min on 32 vCPUs (AMD EPYC).", "HSE06 single point, 3 runs (spin-polarised, cell with vacuum): from 2.5 min (44 atoms, 6 k-points) to 7.2 min (88 atoms, 3 k-points) on 16 vCPUs (AMD EPYC), summing to 12 min.", "Together these used 33 vCPU-hours.", "These runs were for 4 cuts of its faces together."]}}